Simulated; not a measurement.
{"formula": "Ag2SnF6", "space_group": "P2_1/c", "property": "electric field gradients and quadrupole couplings", "method": {"name": "r²SCAN", "program": "dft", "known_error": "In our tests on 74 crystals, 83 quadrupole couplings of various elements lay typically 10% from the measured ones, and within 25% four times in five, though small ones can be far off."}, "notes": ["The gradients are for atoms at rest. Vzz is the tensor's principal value of largest size. A site's number counts its element's sites in the structure's order.", "Spin–orbit coupling is left out, which can move the gradients at and beside Sn. In our tests it moved some heavy elements' by next to nothing, and Bi's in Bi₂Se₃ by over half.", "The remaining notes are on the crystal's structure and ground state.", "r²SCAN puts Cu's and Ag's filled d levels too high, so such a compound's gap is typically 1 to 2 eV too narrow, and can close."], "caution": "The crystal's structure or ground state is in some doubt; see the notes after the results.", "structure": {"cell": {"a": 5.935, "b": 5.987, "c": 9.616, "beta": 119.24}, "sites": [["Ag", "4e", 0.3228, 0.0716, 0.7737], ["Sn", "2a", 0, 0, 0], ["F", "4e", 0.0395, 0.0977, 0.2067], ["F", "4e", 0.2439, 0.7502, 0.1053], ["F", "4e", 0.3043, 0.1836, 0.0414]], "relaxed_in": "r²SCAN", "starting_structure": "a calculated one from the Open Quantum Materials Database"}, "values": {"sites": {"Ag": {"Vzz_1e21_V_per_m2": 3.33, "asymmetry": 0.3, "Vzz_axis": "at 64° to its shortest bond (to F)"}, "Sn": {"Vzz_1e21_V_per_m2": 2.52, "asymmetry": 0.24}, "F1": {"Vzz_1e21_V_per_m2": 9.47, "asymmetry": 0.75}, "F2": {"Vzz_1e21_V_per_m2": 11.2, "asymmetry": 0.39}, "F3": {"Vzz_1e21_V_per_m2": 8.93, "asymmetry": 0.23}}}, "ground_state": {"method": "r²SCAN", "program": "dft", "energy_above_hull_meV_per_atom": 23, "magnetic_order": "none"}, "notes_on_the_results": {"notes": ["By Löwdin's projections, Ag's d orbitals hold 9.98 electrons, and dxy + dx²−y² − (dxz + dyz)/2 − dz² is 0.00, with z along the axis of Vzz. These counts move charge from anions to cations, so they compare only between sites with like neighbours, and to about 0.03 electron. A positive imbalance makes Vzz more positive, but uneven p orbitals, which aren't counted, often outweigh it.", "The remaining notes are on the crystal's structure and ground state.", "The crystal's relaxation moved far from the starting structure.", "The crystal lies 23 meV per atom above another structure of this formula, one from our own calculations in space group C2/m."]}, "run_times": {"this_property": ["r²SCAN single point with electric field gradients (18 atoms, 150 k-points): 11 s on 16 vCPUs (AMD EPYC).", "r²SCAN single point (18 atoms, 150 k-points): 14 s on 16 vCPUs (AMD EPYC).", "Together these used 6.7 vCPU-minutes."]}}